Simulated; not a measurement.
{"formula": "LiAlSi2O6", "space_group": "C2/c", "property": "point defect", "of": {"defect": "O vacancy", "site": ["O", "8f", 0.1348, 0.2673, 0.6997]}, "method": {"name": "HSE06 supercell at one k-point, with the atoms held where r²SCAN left them after a search in PBEsol, and corrected for its size", "program": "VASP 6.6.1, with our DFT code for the band gap and the permittivities, and pydefect 0.10.1 for the correction", "known_error": "Seven anion vacancies' levels were 0.5 eV from measured ones on average."}, "notes": ["Only the nearest neighbours are listed, so longer bonds may be left out.", "The remaining notes are on the crystal's structure and ground state.", "The gap in r²SCAN is typically 20 to 30% too narrow, by our tests."], "caution": "Some of these results are doubtful; see the notes after them.", "structure": {"cell": {"a": 9.495, "b": 8.388, "c": 5.221, "beta": 110.42}, "sites": [["Li", "4e", 0, 0.2284, 0.25], ["Al", "4e", 0, 0.5929, 0.25], ["Si", "8f", 0.2061, 0.0937, 0.7416], ["O", "8f", 0.1095, 0.4171, 0.1416], ["O", "8f", 0.1348, 0.2673, 0.6997], ["O", "8f", 0.1441, 0.0158, 0.4367]], "relaxed_in": "r²SCAN", "starting_structure": "a measured one from the Crystallography Open Database"}, "values": {"host_band_gap_eV": 7.54, "stable_charges": [2, 0], "further_charges_may_be_stable": true, "transition_levels": [{"charges": "+2/0", "above_valence_band_eV": 3.86, "below_conduction_band_eV": 3.68}]}, "ground_state": {"method": "r²SCAN", "program": "our DFT code", "energy_above_hull_meV_per_atom": 7, "magnetic_order": "none"}, "notes_on_the_results": {"notes": ["Charges from +2 to 0 were calculated, in a supercell of 80 atoms whose images lie 9.5 Å apart. There, at one mean-value k-point, away from Γ, VASP relaxed ten defect structures with PBEsol, and then, with r²SCAN, the best at each charge that the defect held. A relaxation stops, often at its first step in the second functional, once it is predicted to gain under 4 meV more in the first or 8 meV in the second, and that gain is counted. One that runs out of steps may have up to 50 meV left. The size correction (after Kumagai and Oba) uses a static permittivity of 7.0 to 13.4 by axis. Of three sites it is on the one that is lowest at a charge of +2, by 0.35 and 1.14 eV in PBEsol. Its other charges were started only there, and on another site its levels may differ.", "VASP then ran HSE06 on three of the defect's structures and on the perfect cell, with the atoms held. Those are the states that were stable in r²SCAN or might become so, and the hybrid hasn't tested any other charge. The valence-band top is the perfect cell's highest level, moved by r²SCAN's step from its k-point to the true top, and the gap of 7.5 eV is HSE06's by our DFT code.", "As the Fermi level rises through the gap, the defect's charge goes from +2 to 0. (+2/0) lies 3.86 eV above the valence-band top and 3.68 eV below the conduction-band bottom. It takes more than one electron at once (negative U), and there the charge +1 lies 0.67 eV higher. No negative state was found to be stable in the gap.", "Counting from the valence-band top, the study from r²SCAN's energies, in the same gap, has (+2/0) at 3.81 eV.", "At a charge of +2, one Si atom nearby moves 1.0 Å away from the site, and then has 4 O at 1.59 to 1.71 Å. At a charge of 0, its nearest Si (at first 1.59 Å away) moves about 0.3 Å inwards, and its nearest Al (at first 1.82 Å away) moves about 0.05 Å inwards.", "No run was made at a negative charge, since the search stops where PBEsol shows no level of the defect's own for more electrons, so such a state isn't ruled out.", "HSE06 often makes so wide a gap too narrow, by a few tenths of an eV or, in the widest, by over 2 eV, so levels may lie further from one edge or both than is given, and one just inside the true gap may be missed."]}, "run_times": {"this_property": ["Our DFT code, r²SCAN single point (20 atoms, 48 k-points): 7 s on 4 vCPUs (AMD EPYC).", "Our DFT code, HSE06 single point with band energies (20 atoms, 30 k-points, bands at 1 k-point): 32 s on 16 vCPUs (AMD EPYC).", "Our DFT code, r²SCAN single point with band energies (20 atoms, 96 k-points, bands at 4 k-points): 13 s on 4 vCPUs (AMD EPYC).", "Our DFT code, r²SCAN DFPT Γ-point phonons, permittivity and Born charges with their ground state (20 atoms, 48 k-points, further k-points of its own for the field's response): 26 s on 16 vCPUs (AMD EPYC).", "pydefect, finite-size charge corrections, 10 runs: 2 to 3 s each on 4 vCPUs, summing to 23 s.", "Its runs, timed or not, include those on the perfect crystal, and the semilocal search for the defect's structures."]}}